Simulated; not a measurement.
{"formula": "Bi2O3", "space_group": "P2_1/c", "property": "the gap, split-off energies, and Rashba and valley splittings of an insulator", "method": {"name": "a study of the band edges with spin–orbit coupling, starting from the crystal as relaxed in r²SCAN", "program": "dft", "settings": {"functional": "r2SCAN"}, "run_in": "r²SCAN with spin–orbit coupling", "as_run": ["The DFT code calculated the crystal again in r²SCAN with spin–orbit coupling, self-consistently and with no atom moved."], "in_general": "The DFT code finds the band edges self-consistently with spin–orbit coupling, on the ground state's structure. A Rashba or other linear coefficient is half the slope at which the spins' branches part, from where time reversal joins them. In r²SCAN, split-off energies lie typically 5% under the measurements in Carrier and Wei (arXiv:cond-mat/0403409). One giant Rashba splitting matches Sakano's photoemission (arXiv:1205.3005). The gaps are too narrow. The DFT code gives the levels and spins. Our own scripts take their differences and slopes, and take the crystal field out of a split-off energy by Hopfield's model."}, "notes": ["The DFT code calculated the crystal again in r²SCAN with spin–orbit coupling, self-consistently and with no atom moved.", "The crystal has an inversion, which with time reversal keeps every level twofold, so no band's spins are split."], "values": {"band_gap_with_spin–orbit_coupling_in_r²SCAN_in_eV": 2.48, "split-off_energy_of_the_valence_edge_in_r²SCAN_in_eV": null, "spin_splitting_at_the_valence_edge_in_r²SCAN_in_meV": 0, "linear_coefficient_of_the_valence_edge's_spin_splitting_in_r²SCAN_in_eV_Å": 0, "share_of_Rashba's_pattern_in_the_valence_edge's_spins_in_r²SCAN_in_%": 0, "share_of_the_valence_edge's_spins_on_one_axis_in_r²SCAN_in_%": null, "overall_share_of_the_valence_edge's_spins_on_one_axis_in_r²SCAN_in_%": null, "split-off_energy_of_the_conduction_edge_in_r²SCAN_in_eV": null, "spin_splitting_at_the_conduction_edge_in_r²SCAN_in_meV": 0, "linear_coefficient_of_the_conduction_edge's_spin_splitting_in_r²SCAN_in_eV_Å": 0, "share_of_Rashba's_pattern_in_the_conduction_edge's_spins_in_r²SCAN_in_%": 0, "share_of_the_conduction_edge's_spins_on_one_axis_in_r²SCAN_in_%": null, "overall_share_of_the_conduction_edge's_spins_on_one_axis_in_r²SCAN_in_%": null, "valley_splitting_of_the_valence_edge_in_r²SCAN_in_meV": 0}, "structure": {"cell": {"a": 5.87, "b": 8.222, "c": 7.514, "beta": 112.94}, "sites": [["Bi", "4e", 0.0239, 0.1821, 0.3623], ["Bi", "4e", 0.4589, 0.5419, 0.723], ["O", "4e", 0.232, 0.5288, 0.9911], ["O", "4e", 0.2652, 0.5478, 0.3731], ["O", "4e", 0.277, 0.1963, 0.2084]], "relaxed_in": "r²SCAN", "starting_structure": "a measured one from the Crystallography Open Database"}, "notes_on_the_results": {"notes": ["Band gap with the coupling: 2.48 eV, indirect, from a point near k = (0.15, 0, −0.52) to a point near k = (0.3, 0, 0.22), against 2.76 eV without it. Here k is in the reciprocal axes of the conventional cell.", "Without the coupling, neither edge is a threefold level that lies clear of the other bands, so no split-off energy is given."]}, "run_times": {"this_calculation": ["r²SCAN+SOC single point with band energies (20 atoms, 36 k-points, with a search for the band edges over many further k-points): 16 min on 16 vCPUs (Intel Xeon)."]}}